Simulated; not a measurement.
{"formula": "La2ZnAl3", "space_group": "P6_3/mmc", "property": "Bader charges", "method": {"name": "r²SCAN, with Bader's analysis of the density", "program": "our DFT code", "known_error": "In our tests on over 100 crystals, our DFT code's and VASP's mean charges of an element differed by 0.01 e in the median, and by about 0.3 e at most, in perchlorates, where our DFT code's match a calculation with all the electrons."}, "notes": ["A Bader charge is not an oxidation state: in a salt it's usually smaller, and in an alloy it also counts how the atoms share the space.", "Our own script averages the atoms' charges, and gives any maximum of the density on a bond between two like atoms of a non-metal or metalloid to those atoms.", "Electrons between the atoms, as in an electride, count as an atom's unless the density has a maximum there."], "structure": {"cell": {"a": 5.801, "c": 9.068}, "sites": [["La", "4f", "1/3", "2/3", 0.0789], ["Zn", "2a", 0, 0, 0], ["Al", "6h", 0.83, 0.66, 0.25]], "relaxed_in": "r²SCAN", "starting_structure": "a calculated one from the Alexandria database"}, "values": {"mean_charges_e": {"La": 1.03, "Zn": -0.76, "Al": -0.44}, "mean_basin_volumes_Å3": {"La": 23.6, "Zn": 21.5, "Al": 21.2}}, "ground_state": {"method": "r²SCAN", "program": "our DFT code", "energy_above_hull_meV_per_atom": 34, "magnetic_order": "none"}, "run_times": {"this_property": ["Our DFT code, r²SCAN single point with Bader charges (12 atoms, 486 k-points): 57 s on 4 vCPUs (Intel Xeon)."]}}